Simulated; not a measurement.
{"formula": "NaI", "space_group": "Fm-3m", "property": "the optical frequencies, with the atoms that move in each", "method": {"name": "lattice dynamics at Γ, starting from the crystal as relaxed in optB88-vdW", "program": "VASP 6.6.1", "run_in": "optB88-vdW", "as_run": ["VASP calculated the vibrations at Γ from displacements in optB88-vdW, for the relaxed crystal."], "in_general": "The harmonic frequencies at the zone centre of the primitive cell are calculated in the ground state's own method and magnetic order, for a metal or an insulator. They leave out the longitudinal shift, anharmonicity and the rest of the zone, so they can't show that a crystal is stable. Against 15 or more crystals' measurements, r²SCAN's and HSE06's highest frequency was typically 2 or 3% off, more if soft. Our DFT code gives the force constants, or VASP the forces on displaced atoms, from which our own scripts take them. The scripts impose the crystal's symmetry and the acoustic sum rule, and find the modes."}, "notes": ["VASP calculated the vibrations at Γ from displacements in optB88-vdW, for the relaxed crystal."], "structure": {"cell": {"a": 6.443}, "sites": [["Na", "4a", 0, 0, 0], ["I", "4b", 0.5, 0.5, 0.5]], "relaxed_in": "optB88-vdW", "starting_structure": "a measured one from the Crystallography Open Database"}, "values": {"lowest_optical_vibration_at_Γ_in_cm⁻¹": 119, "highest_vibration_at_Γ_without_the_longitudinal_shift_in_cm⁻¹": 119}, "notes_on_the_results": {"notes": ["Optical vibrations at Γ in cm⁻¹: 119 (×3). Its kinetic energy is 85% Na and 15% I. In a polar crystal these are the transverse frequencies.", "Each element's frequency in cm⁻¹, if one of its atoms moved in every primitive cell, all in step, with the other atoms held, as a root mean square over sites and directions: Na 110 and I 47. The root mean square of all the frequencies at Γ, with the three acoustic ones as zero, is 84 cm⁻¹."]}, "run_times": {"this_calculation": ["VASP, optB88-vdW forces in one displaced cell for Γ phonons, 2 runs (2 atoms, 5×5×5 k-mesh): 17 to 23 s each on 16 vCPUs (AMD EPYC)."]}}